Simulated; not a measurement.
{"formula": "C14H18CuMo4N10O13", "space_group": "P-1", "property": "magnetic ground state among collinear orders", "method": {"name": "r²SCAN+rVV10", "program": "dft", "known_error": "On insulators without a U in our tests, it told rightly whether a magnet has a net moment or is an antiferromagnet in 124 of 135, missed measured ordered moments by 0.4 μB on average, and gave an order to 9 of 22 that really have none. Its competing phases and elements may have used any of our builds. Put on one zero, their energies agreed within 0.13 meV per atom in nine of ten, but about one magnetic run in fifty ended in another state."}, "notes": ["The moments are spins alone, and a site's is that within a sphere whose radius is about 0.4 of its atom's shortest bond.", "A label such as O2 counts that element's sites, in the structure's order.", "r²SCAN binds monovalent Cu in oxides too weakly against divalent Cu and the metal, by about 0.1 eV for each Cu atom in our test against measurement. So it makes Cu₂O unstable against CuO and Cu, though the real one is stable.", "Without a U, the gap in r²SCAN+rVV10 of a compound with moments on an open d shell can be several times too narrow."], "caution": "Some of these results are doubtful; see the notes after them.", "values": {"magnetic_order": "ferromagnetic", "kind_of_order_is_decided_in_this_method": false, "net_moment_μB_per_formula_unit": 1.0, "magnetisation_T": 0.019, "site_moments_μB": {"Cu": 0.69, "O2": 0.06, "N1": 0.04}, "list_of_orders": [{"order": "spins opposed in none of the Cu–Cu pairs at 7.65 Å, all at 8.14 Å and all at 10.30 Å", "energy_meV_per_magnetic_atom": -0.1}, {"order": "spins opposed in all of the Cu–Cu pairs at 7.65 Å, all at 8.14 Å and all at 10.30 Å", "energy_meV_per_magnetic_atom": -0.1}, {"order": "spins opposed in all of the Cu–Cu pairs at 7.65 Å, all at 8.14 Å and none at 10.30 Å", "energy_meV_per_magnetic_atom": -0.1}, {"order": "spins opposed in none of the Cu–Cu pairs at 7.65 Å, all at 8.14 Å and none at 10.30 Å", "energy_meV_per_magnetic_atom": -0.1}, {"order": "parallel spins", "energy_meV_per_magnetic_atom": 0}]}, "structure": {"cell": {"a": 7.653, "b": 8.137, "c": 10.301, "alpha": 72.91, "beta": 87.89, "gamma": 79.97}, "sites": [["Cu", "1a", 0, 0, 0], ["Mo", "2i", 0.1619, 0.388, 0.8981], ["Mo", "2i", 0.4124, 0.6521, 0.0719], ["C", "2i", 0.1338, 0.9576, 0.2781], ["C", "2i", 0.1451, 0.3032, 0.5282], ["C", "2i", 0.2321, 0.118, 0.5606], ["C", "2i", 0.2408, 0.1966, 0.2423], ["C", "2i", 0.2561, 0.0065, 0.4801], ["C", "2i", 0.3429, 0.8433, 0.5606], ["C", "2i", 0.3976, 0.6812, 0.5211], ["O", "1c", 0, 0.5, 0], ["O", "2i", 0.0566, 0.2188, 0.88], ["O", "2i", 0.1273, 0.5415, 0.7447], ["O", "2i", 0.2853, 0.8401, 0.9744], ["O", "2i", 0.3086, 0.5818, 0.2231], ["O", "2i", 0.3538, 0.4816, 0.9861], ["O", "2i", 0.3973, 0.2633, 0.8714], ["N", "2i", 0.1175, 0.0415, 0.1484], ["N", "2i", 0.1868, 0.1903, 0.1254], ["N", "2i", 0.2106, 0.0519, 0.3415], ["N", "2i", 0.3047, 0.0186, 0.6817], ["N", "2i", 0.371, 0.8523, 0.6847], ["H", "2i", 0.0273, 0.3257, 0.4643], ["H", "2i", 0.0962, 0.8328, 0.326], ["H", "2i", 0.1084, 0.3413, 0.6198], ["H", "2i", 0.2318, 0.3907, 0.4696], ["H", "2i", 0.2834, 0.6201, 0.5144], ["H", "2i", 0.3001, 0.2996, 0.2589], ["H", "2i", 0.3062, 0.0524, 0.769], ["H", "2i", 0.4616, 0.707, 0.4221], ["H", "2i", 0.4879, 0.5874, 0.5977]], "relaxed_in": "r²SCAN+rVV10", "starting_structure": "a measured one from the Crystallography Open Database"}, "ground_state": {"method": "r²SCAN+rVV10", "program": "dft", "energy_above_hull_meV_per_atom": 195}, "notes_on_the_results": {"notes": ["By their coarse meshes of k-points, the list's energies can be several meV off.", "The magnetic order is undecided, since the lowest states are too close to rank with confidence. One of them has opposed spins and no net moment, and the values are for another. The spins lie 7.7 Å or more apart and hardly couple, so they would be paramagnetic at all but the lowest temperatures.", "This is the lowest state found from nine collinear starts. The list's distances and energies, per Cu, are from rougher runs with fewer k-points, on the structure relaxed from parallel spins. With the full k-points, and relaxed only where that promised a gain, the best other state lies within 0.1 meV per Cu of it. The gap depends on the order: in r²SCAN+rVV10 and on the same k-points, another state, with opposed spins and no net moment, has a gap that is 0.06 eV wider. The list leaves out further states, from 0.0 up."]}}